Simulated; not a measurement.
{"formula": "BaAg2ZnGa", "space_group": "Imm2", "property": "Bader charges", "method": {"name": "r²SCAN, with Bader's analysis of the density", "program": "our DFT code", "known_error": "In our tests on over 100 crystals, our DFT code's and VASP's mean charges of an element differed by 0.01 e in the median, and by about 0.3 e at most, in perchlorates, where our DFT code's match a calculation with all the electrons."}, "notes": ["Sites are numbered by element in the order of the structure's list, and are given only where an element's atoms differ by 0.05 e or more.", "A Bader charge is not an oxidation state: in a salt it's usually smaller, and in an alloy it also counts how the atoms share the space.", "Our own script averages the atoms' charges, and gives any maximum of the density on a bond between two like atoms of a non-metal or metalloid to those atoms.", "Electrons between the atoms, as in an electride, count as an atom's unless the density has a maximum there."], "structure": {"cell": {"a": 4.641, "b": 4.648, "c": 10.835}, "sites": [["Ba", "2a", 0, 0, 0], ["Ag", "2a", 0, 0, 0.3821], ["Ag", "2b", 0, 0.5, 0.2436], ["Zn", "2a", 0, 0, 0.6301], ["Ga", "2b", 0, 0.5, 0.7483]], "relaxed_in": "r²SCAN", "starting_structure": "a calculated one from the Alexandria database"}, "values": {"mean_charges_e": {"Ba": 1.28, "Ag": -0.46, "Zn": -0.16, "Ga": -0.21}, "charges_of_unlike_sites_e": {"Ag1": -0.54, "Ag2": -0.37}, "mean_basin_volumes_Å3": {"Ba": 26.9, "Ag": 24.1, "Zn": 19.6, "Ga": 22.2}}, "ground_state": {"method": "r²SCAN", "program": "our DFT code", "energy_above_hull_meV_per_atom": 67, "magnetic_order": "none"}, "run_times": {"this_property": ["Our DFT code, r²SCAN single point with Bader charges (5 atoms, 864 k-points): 40 s on 4 vCPUs (AMD EPYC)."]}}